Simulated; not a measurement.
{"formula": "C18H20N6O6", "space_group": "P-1", "property": "refractive index and optical absorption", "method": {"name": "r²SCAN+rVV10 by independent particles, moved to HSE06's gap, without excitons, local fields, phonons or spin–orbit coupling", "program": "dft", "known_error": "In our tests on three crystals of molecules or rare-gas atoms the refractive index was 6 to 9% too high, partly because their relaxed cells are denser than the measured ones."}, "notes": ["Local fields, which are strong in a molecule or a molecular ion, would lower the index most along its bonds, and can halve the birefringence, though they hardly changed a carbonate's.", "The onsets rest on HSE06's gap, which is too narrow in such crystals, and leave out excitons, which lower a real edge and so take back much of that error, or reverse it. In our two tests, that gap lay 0.3 and 0.4 eV above the measured edge of absorption.", "Coordinates of k are in the reciprocal axes of the conventional cell.", "The remaining notes are on the crystal's structure and ground state.", "In a crystal of molecules, the gap in r²SCAN+rVV10 was typically 35 to 45% narrower than by G₀W₀ in our tests."], "caution": "The crystal's structure or ground state is in some doubt; see the notes after the results.", "values": {"refractive_index_at_long_wavelengths": 1.77, "electronic_permittivity": 3.14, "refractive_index_at_589_nm": 1.82, "refractive_index_at_589_nm_by_polarisation": {"at 21° from a": 1.63, "at 7° from b": 1.85, "at 24° from c": 1.98}, "birefringence_at_long_wavelengths": 0.312, "birefringence_at_589_nm": 0.35, "abbe_number": 21, "onset_of_direct_absorption_at_1_per_μm_eV": 4.11, "onset_above_band_gap_eV": 0.09, "onset_of_direct_absorption_at_10_per_μm_eV": 4.13, "direct_absorption_at_589_nm_per_μm": 0, "efficiency_of_an_ideal_solar_cell_0.5_μm_thick_by_direct_absorption_percent": 0.0}, "structure": {"cell": {"a": 7.45, "b": 8.532, "c": 8.552, "alpha": 65.75, "beta": 75.24, "gamma": 65.55}, "sites": [["C", "2i", 0.0138, 0.1321, 0.3403], ["C", "2i", 0.1724, 0.872, 0.5783], ["C", "2i", 0.1848, 0.0059, 0.4175], ["C", "2i", 0.1659, 0.6573, 0.2903], ["C", "2i", 0.1761, 0.4956, 0.2752], ["C", "2i", 0.206, 0.7905, 0.1448], ["C", "2i", 0.228, 0.4731, 0.1181], ["C", "2i", 0.2708, 0.6128, 0.9702], ["C", "2i", 0.3608, 0.7323, 0.6566], ["H", "2i", 0.0256, 0.2342, 0.2144], ["H", "2i", 0.1284, 0.6776, 0.4129], ["H", "2i", 0.1479, 0.3862, 0.3891], ["H", "2i", 0.2017, 0.9202, 0.1407], ["H", "2i", 0.2422, 0.3496, 0.1007], ["H", "2i", 0.2812, 0.8778, 0.8851], ["H", "2i", 0.3295, 0.01, 0.3525], ["H", "2i", 0.3202, 0.4811, 0.8041], ["H", "2i", 0.4455, 0.8014, 0.6742], ["H", "2i", 0.456, 0.6634, 0.5663], ["O", "2i", 0.2528, 0.1772, 0.9415], ["O", "2i", 0.3189, 0.0781, 0.7283], ["O", "2i", 0.3193, 0.3479, 0.6803], ["N", "2i", 0.2557, 0.7681, 0.9892], ["N", "2i", 0.2969, 0.201, 0.7845], ["N", "2i", 0.3294, 0.5918, 0.8167]], "relaxed_in": "r²SCAN+rVV10", "starting_structure": "a measured one from the Crystallography Open Database"}, "ground_state": {"method": "r²SCAN+rVV10", "program": "dft", "energy_above_hull_meV_per_atom": 340, "magnetic_order": "none"}, "notes_on_the_results": {"notes": ["Every transition is moved up by 0.83 eV, which makes the least direct gap 4.11 eV, as in HSE06. The band gap in HSE06 is 4.02 eV, and without phonons nothing is absorbed between the two.", "The transition across r²SCAN+rVV10's least direct gap, at the zone-boundary point k = (0.5, 0.5, 0), is weak: its Kane energy 2|p|²/m is 0.40 eV, as a mean over polarisations. The first transition at that point whose mean Kane energy is 1 eV or more lies 1.34 eV higher. But absorption is strong just above that gap, so the transition across the least direct gap doesn't describe the edge.", "Some polarisation reaches 1 per μm at 4.11 eV, and at 4.45 eV all of them do, a spread of 0.34 eV. The first polarisation lies at 24° from b and the last at 41° from a, 68° apart.", "Up to 11 eV, the mean ε₂, smoothed by 0.1 eV, has peaks of 1.7 at 4.5 eV, 3.3 at 5.5 eV, 6.7 at 6.5 eV and 1.2 at 7.7 eV.", "The remaining notes are on the crystal's structure and ground state.", "Its volume ends 6% smaller and its cell's a ends 6% shorter than in the measured structure from which it began. The calculation leaves out thermal and zero-point expansion."]}, "run_times": {"this_property": ["HSE06 single point with band energies (50 atoms, 18 k-points, bands at 6 k-points): 26 s on 16 vCPUs (AMD EPYC).", "r²SCAN+rVV10 single point with independent-particle optics (50 atoms, 48 k-points, 193 bands, k·p interpolation between the k-points): 47 s on 16 vCPUs (AMD EPYC).", "r²SCAN+rVV10 single point with independent-particle optics (50 atoms, 48 k-points, 1 k-point for the optics, 69 empty bands): 30 s on 16 vCPUs (AMD EPYC).", "Together these used 27 vCPU-minutes."]}}